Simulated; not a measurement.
{"formula": "Ni5Cu2Al", "space_group": "Pbam", "property": "Bader charges", "method": {"name": "r²SCAN, with Bader's analysis of the density", "program": "our DFT code", "known_error": "In our tests on over 100 crystals, our DFT code's and VASP's mean charges of an element differed by 0.01 e in the median, and by about 0.3 e at most, in perchlorates, where our DFT code's match a calculation with all the electrons."}, "notes": ["Sites are numbered by element in the order of the structure's list, and are given only where an element's atoms differ by 0.05 e or more.", "A Bader charge is not an oxidation state: in a salt it's usually smaller, and in an alloy it also counts how the atoms share the space.", "Our own script averages the atoms' charges, and gives any maximum of the density on a bond between two like atoms of a non-metal or metalloid to those atoms.", "Electrons between the atoms, as in an electride, count as an atom's unless the density has a maximum there."], "caution": "The crystal's structure or ground state is in some doubt; see the notes after the results.", "structure": {"cell": {"a": 4.946, "b": 9.89, "c": 3.576}, "sites": [["Ni", "2a", 0, 0, 0], ["Ni", "4g", 0.0149, 0.2499, 0], ["Ni", "4h", 0.2383, 0.6242, 0.5], ["Cu", "4h", 0.2346, 0.8721, 0.5], ["Al", "2c", 0, 0.5, 0]], "relaxed_in": "r²SCAN", "starting_structure": "a calculated one from the Alexandria database"}, "values": {"mean_charges_e": {"Ni": -0.33, "Cu": -0.18, "Al": 2.0}, "charges_of_unlike_sites_e": {"Ni1": -0.38, "Ni2": -0.21, "Ni3": -0.42}, "mean_basin_volumes_Å3": {"Ni": 11.9, "Cu": 11.4, "Al": 5.2}}, "ground_state": {"method": "r²SCAN", "program": "our DFT code", "energy_above_hull_meV_per_atom": 75, "magnetic_order": "ferromagnetic"}, "notes_on_the_results": {"notes": ["The remaining notes are on the crystal's structure and ground state.", "Another structure of this formula, one from Alexandria in space group I4/mmm, lies 42 meV per atom below the crystal.", "DFT often gives a metal weak moments that the real one lacks, so this one's may not be real."]}, "run_times": {"this_property": ["Our DFT code, r²SCAN single point with Bader charges (16 atoms, 512 k-points, spin-polarised): 2.7 min on 16 vCPUs (Intel Xeon)."]}}